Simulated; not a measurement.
{"formula": "RbNa2AuO2", "space_group": "Pnnm", "property": "electric field gradients and quadrupole couplings", "method": {"name": "r²SCAN", "program": "dft", "known_error": "These runs use's own PAW data, which differ from the ground state's."}, "notes": ["The gradients are for atoms at rest. Vzz is the tensor's principal value of largest size. A coupling is the size of eQVzz/h, for the isotope's tabulated quadrupole moment Q (Stone, IAEA, INDC(NDS)-0833, 2021).", "Spin–orbit coupling is left out, which can move the gradients at and beside Au. In our tests it moved some heavy elements' by next to nothing, and Bi's in Bi₂Se₃ by over half.", "The remaining notes are on the crystal's structure and ground state.", "In our tests on compounds of Rh, Ir, Pd, Pt or Au with oxygen or a halogen, the gap in r²SCAN was typically 30 to 50% narrower than HSE06's, which may itself be too wide.", "With spin–orbit coupling a gap in r²SCAN is usually too narrow, so it needn't be nearer the real one than the gap without."], "values": {"sites": {"Rb": {"Vzz_1e21_V_per_m2": 7.99, "asymmetry": 0.28, "isotope": "87Rb", "quadrupole_coupling_size_MHz": 25.8, "highest_NQR_line_MHz": 13.1}, "Na": {"Vzz_1e21_V_per_m2": 2.78, "asymmetry": 0.19, "isotope": "23Na", "quadrupole_coupling_size_MHz": 6.99, "highest_NQR_line_MHz": 3.51}, "Au": {"Vzz_1e21_V_per_m2": -56.0, "asymmetry": 0.0, "Vzz_axis": "towards a neighbouring O", "isotope": "197Au", "quadrupole_coupling_size_MHz": 741, "highest_NQR_line_MHz": 371}, "O": {"Vzz_1e21_V_per_m2": 10.8, "asymmetry": 0.09, "isotope": "17O", "quadrupole_coupling_size_MHz": 6.69, "highest_NQR_line_MHz": 2.0}}}, "structure": {"cell": {"a": 5.631, "b": 9.89, "c": 4.046}, "sites": [["Rb", "2a", 0, 0, 0], ["Na", "4g", 0.4334, 0.2267, 0], ["Au", "2c", 0, 0.5, 0], ["O", "4g", 0.2249, 0.658, 0]], "relaxed_in": "r²SCAN", "starting_structure": "a measured one from the Crystallography Open Database"}, "ground_state": {"method": "r²SCAN", "program": "dft", "energy_above_hull_meV_per_atom": 0, "magnetic_order": "none"}, "notes_on_the_results": {"notes": ["Among the atoms of Au, Vzz lies along 2 different directions.", "By Löwdin's projections in the DFT code, Au's d orbitals hold 9.52 electrons, and dxy + dx²−y² − (dxz + dyz)/2 − dz² is +0.44, with z along the axis of Vzz. These counts move charge from anions to cations, so they compare only between sites with like neighbours, and to about 0.03 electron. A positive imbalance makes Vzz more positive, but uneven p orbitals, which aren't counted, often outweigh it.", "The gradient at Au is less sure than the known error says. Those of linear gold(I) were 11 to 38% too small, and those of square-planar gold(III) up to 1.9 mm/s off, most of all where the measured one is near zero."]}, "run_times": {"this_property": ["r²SCAN single point with electric field gradients (12 atoms, 168 k-points): 21 s on 4 vCPUs (Intel Xeon).", "r²SCAN single point (12 atoms, 168 k-points): 19 s on 4 vCPUs (AMD EPYC).", "Together these used 2.7 vCPU-minutes."]}}